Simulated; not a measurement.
{"formula": "Yb3Pd4Ge4", "space_group": "Immm", "property": "plasma frequency and Fermi velocity", "method": {"name": "r²SCAN", "program": "Our DFT code and BoltzTraP2 26.3.1", "known_error": "In our tests on 28 metals, its plasma frequencies missed the measured ones by 13% in the median and were mostly too high, most of all in the magnets Fe and FeSn, at 1.7 and 2.6 times the measured."}, "notes": ["BoltzTraP2 interpolated the bands from 454 irreducible k-points. The sums over the Fermi surface are at 300 K, without spin–orbit coupling. The plasma frequency is Drude's, unscreened. All electrons are taken to have one mean free path λ, which isn't calculated. Correlations that make electrons heavier are left out.", "These are the figures of the magnetic order that is given, and can change much with that order.", "The remaining notes are on the crystal's structure and ground state.", "r²SCAN binds trivalent Yb too weakly, by about 0.6 eV for each Yb atom beyond its usual error, and divalent YbCl₂ by 0.4, in our tests against measurement. It also puts Yb's filled 4f levels too high, which narrows the gap of a compound of divalent Yb or closes it."], "caution": "The crystal's structure or ground state is in some doubt; see the notes after the results.", "values": {"plasma_frequency_eV": 2.67, "rms_fermi_velocity_1e5_m_per_s": 2.12, "resistivity_times_mean_free_path_1e-16_ohm_m2": 18.9, "lowest_plasma_frequency_eV": 2.1, "highest_plasma_frequency_eV": 3.29, "resistivity_times_mean_free_path_along_best_axis_1e-16_ohm_m2": 12.2, "resistivity_times_mean_free_path_along_worst_axis_1e-16_ohm_m2": 32.0, "spin_polarisation_of_current_percent": 41}, "structure": {"cell": {"a": 4.162, "b": 7.106, "c": 13.782}, "sites": [["Yb", "2a", 0, 0, 0], ["Yb", "4j", 0.5, 0, 0.3752], ["Pd", "8l", 0, 0.3015, 0.3247], ["Ge", "4h", 0, 0.1814, 0.5], ["Ge", "4i", 0, 0, 0.2208]], "relaxed_in": "r²SCAN", "starting_structure": "a calculated one from the Materials Project"}, "ground_state": {"method": "r²SCAN", "program": "our DFT code", "energy_above_hull_meV_per_atom": 7, "magnetic_order": "ferromagnetic", "kind_of_order_is_decided_in_this_method": false}, "repeats": [{"of": "a sum over the Fermi surface", "report": ["Fermi surface at 300 K, on the structure that our DFT code relaxed, by BoltzTraP2 on VASP's bands in r²SCAN without spin–orbit coupling.", "The plasma frequency is 3.52 eV along a, 2.64 along b and 2.22 along c, with a root mean square of 2.84. The root-mean-square velocity is 2.58 × 10⁵ m/s.", "With one mean free path for all electrons, the resistivity times that path is 11.7 × 10⁻¹⁶ Ω m² along a, 20.6 along b and 30.4 along c, with a harmonic mean of 18.0.", "The mean plasma frequency is 2.26 eV for the majority spin and 1.73 eV for the minority spin, which add in squares. In this sum the two have 0.29 and 0.57 states per eV and atom, with root-mean-square velocities of 3.55 and 1.93 × 10⁵ m/s. With one relaxation time, the current's spin polarisation is 26%, in favour of the majority spin.", "Each run chooses its own uniform k-mesh, which here has 3,000 points, so part of any difference from another run may be the mesh's.", "In these bands the largest site moment is 0.21 μB, against the ground state's 0.34 μB."], "run_times": {"this_calculation": ["BoltzTraP2, band interpolation and Boltzmann transport, 3 runs (11 atoms, 40 bands): from 9 s (77 irreducible k-points) to 24 s (454 irreducible k-points) on 4 vCPUs, summing to 43 s."]}}], "notes_on_the_results": {"notes": ["The plasma frequency is 3.29 eV along a, 2.47 along b and 2.10 along c, with a root mean square of 2.67.", "The resistivity times λ is 12.2 × 10⁻¹⁶ Ω m² along a, 21.8 along b and 32.0 along c, with a harmonic mean of 18.9.", "The mean plasma frequency is 2.24 eV for the majority spin and 1.45 eV for the minority spin, which add in squares. In these sums the two spins have 0.29 and 0.83 states per eV and atom, with root-mean-square velocities of 3.51 and 1.34 × 10⁵ m/s. With one relaxation time, the current's spin polarisation is 41%, in favour of the majority spin.", "The remaining notes are on the crystal's structure and ground state.", "The magnetic order is undecided, since the lowest states are too close to rank with confidence. DFT often gives a metal weak moments that the real one lacks, so this one's may not be real."]}, "run_times": {"this_property": ["Our DFT code, r²SCAN single point with band energies, 6 runs (11 atoms, 480 k-points, spin-polarised): from 8.6 min (bands at 77 k-points) to 12 min (bands at 320 k-points) on 16 vCPUs (AMD EPYC), summing to 62 min.", "BoltzTraP2, band interpolation and Boltzmann transport, 3 runs (11 atoms, 33 bands): from 8 s (77 irreducible k-points) to 20 s (454 irreducible k-points) on 4 vCPUs (Intel Xeon), summing to 37 s.", "Together these used 17 vCPU-hours."]}}